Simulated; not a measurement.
{"title": "Al in place of Ga, by its depth in GaP(001)-2×4 with mixed dimers", "sort": "surface segregation", "process": "epitaxy on GaP from the vapour, or its doping, pretreatment or contamination", "equation": "Al (deep) + Ga (shallow) → Al (shallow) + Ga (deep)", "surface": "GaP(001)-2×4 with mixed dimers: one Ga–P dimer on a whole layer of paired Ga atoms. It is clean.", "series": [{"series": "surface segregation, as the crystal changes (dopant: Al; its sublattice: cation sites; face: (001)-2×4 with mixed dimers; cover: none)", "what_changes": "the crystal", "here": "GaP"}, {"series": "surface segregation, as the dopant changes (its sublattice: cation sites; crystal: GaP; face: (001)-2×4 with mixed dimers; cover: none)", "what_changes": "the dopant", "here": "Al"}, {"series": "surface segregation, as the face changes (dopant: Al; its sublattice: cation sites; crystal: GaP; cover: none)", "what_changes": "the face", "here": "(001)-2×4 with mixed dimers"}], "method": {"slab": "The slab has 11 atomic layers, and was built at the bulk's r²SCAN+rVV10 lattice constants. Its lowest two layers are held, as is the underside's ending of H on three dangling bonds in four. The top's reconstruction and cover were chosen, and weren't tested against others. The dopant was relaxed from the lattice's sites. No other form, such as an interstitial, was searched for. For this record DFT relaxed all but the 56 held atoms of the slab's 188 (AlGa₈₁P₈₂H₂₄), in a periodic cell of 15.38 by 15.38 Å at 90° (2.36 nm²) that is 27.5 Å high.", "dft": "Plane-wave PAW DFT in our DFT code, with a cutoff of 510 eV (around which the plane waves fade out), the single k-point (0.25, 0.25), Gaussian smearing of 0.02 eV and a dipole correction. Structures were converged on r²SCAN+rVV10's own forces, to 0.03 eV/Å unless a doubt says otherwise, by our optimiser, in which a learned potential only chooses the next point. Each energy is then a single point with a search for lower electronic states, magnetic ones included. The values in HSE06-D3(BJ), rev-vdW-DF2, RPBE and ωB97M-V are such single points on r²SCAN+rVV10's structures, and not those methods' own minima or saddles. RPBE has no dispersion term, so can put a state that dispersion binds, as it does a large adsorbed molecule, far too high.", "search": "Each slab was relaxed by DFT from the built lattice, with no search for rebuilt forms, so a lower form may exist."}, "known_errors": ["This sort of step missed our check against measurements. Against 6 measured segregation enthalpies on Si(001) and Ge(001), r²SCAN+rVV10 was off by 0.29 eV on average (53% of their mean size), and too low in 4. On the same structures the error was 0.30 eV (53%) in HSE06-D3(BJ), 0.26 eV (47%) in rev-vdW-DF2, 0.28 eV (51%) in RPBE. Of 9 differences over 0.3 eV between those cases, r²SCAN+rVV10 had the right sign in 8, and was off by 0.39 eV (72%) on average. The references are all one laboratory's, from growth that may not have reached equilibrium, and no compound was checked.", "On our structures, mostly of non-metals, VASP's single points repeated 133 of r²SCAN+rVV10's barriers to 0.008 eV on average (1% of their mean size), and 159 reaction energies to 0.012 eV (1%). A finer k-mesh moved such values by under 0.01 eV on average (under 1%), and by 0.17 eV at most.", "Segregation energies can depend more on the k-mesh than that average, where the dopant gives a carrier. A dopant can also give its carrier to the surface's own states, and its energy then needn't have levelled off by the deep reference's layer.", "Energies are electronic ones, extrapolated to no smearing, with no zero-point, thermal or entropy terms and no spin–orbit coupling. They hold for this slab and coverage, and the slab's size wasn't varied for this case."], "values": [{"quantity": "segregation energy to the top atomic layer", "definition": "The neutral slab's energy with the Al atom there, less that with it in the sixth atomic layer, so it's negative where the shallower site is favoured. There is one Al atom to 236 Å² of the face, so neither state is the dilute bulk's. Where a layer has several such sites, the lowest counts.", "eV": {"r²SCAN+rVV10": 0.53, "HSE06-D3(BJ)": 0.54, "rev-vdW-DF2": 0.57, "RPBE": 0.59, "ωB97M-V": 0.53}, "agreement": "The slab's 4 methods with dispersion agree on the sign, and span 0.04 eV, or 8% of r²SCAN+rVV10's value. RPBE, without dispersion, has the same sign as r²SCAN+rVV10."}, {"quantity": "segregation energy to the second atomic layer (a fourfold site next to one cation)", "definition": "As for the value before, at this site.", "eV": {"r²SCAN+rVV10": 0.08, "HSE06-D3(BJ)": 0.08, "rev-vdW-DF2": 0.13, "RPBE": 0.13, "ωB97M-V": 0.07}, "agreement": "The slab's 4 methods with dispersion agree on the sign, and span 0.06 eV. RPBE, without dispersion, has the same sign as r²SCAN+rVV10."}, {"quantity": "segregation energy to the second atomic layer (a fourfold site next to two cations)", "definition": "As for the value before, at this site.", "eV": {"r²SCAN+rVV10": 0.41, "HSE06-D3(BJ)": 0.4, "rev-vdW-DF2": 0.43, "RPBE": 0.43, "ωB97M-V": 0.42}, "agreement": "The slab's 4 methods with dispersion agree on the sign, and span 0.03 eV, or 7% of r²SCAN+rVV10's value. RPBE, without dispersion, has the same sign as r²SCAN+rVV10."}, {"quantity": "segregation energy to the second atomic layer (a threefold site next to one cation)", "definition": "As for the value before, at this site.", "eV": {"r²SCAN+rVV10": 0.45, "HSE06-D3(BJ)": 0.45, "rev-vdW-DF2": 0.47, "RPBE": 0.49, "ωB97M-V": 0.45}, "agreement": "The slab's 4 methods with dispersion agree on the sign, and span 0.02 eV, or 4% of r²SCAN+rVV10's value. RPBE, without dispersion, has the same sign as r²SCAN+rVV10."}, {"quantity": "segregation energy to the fourth atomic layer", "definition": "As for the value before, at this site.", "eV": {"r²SCAN+rVV10": -0.06, "HSE06-D3(BJ)": -0.05, "rev-vdW-DF2": -0.03, "RPBE": -0.02, "ωB97M-V": -0.07}, "agreement": "The slab's 4 methods with dispersion agree on the sign, and span 0.04 eV."}], "states": {"about": "All of these are r²SCAN+rVV10's, unless a key names another method. An atom's number is its place in the cell, and a bonded neighbour is any atom within about 1.3 times the sum of the covalent radii, which at a saddle can be a mere contact. A slab's gap and edges are those of the whole thin slab at its k-points, surface states and underside included, so they aren't the material's own. Those points omit Γ, so they can overstate even the slab's gap, and serve only to compare states. The dipole is the whole cell's, and is positive where its positive end is on top.", "each": [{"state": "Al in the top atomic layer", "formula": "AlGa₈₁P₈₂H₂₄", "forms_relaxed_by_dft": 1, "bonded_neighbours_Å": {"Al2": "P3 2.36, Ga10 2.53, Ga11 2.53"}, "bader_charges_e": {"Al2": 1.66}, "gap_eV": {"r²SCAN+rVV10": 1.48, "HSE06-D3(BJ)": 1.92}, "band_edges_from_the_vacuum_eV": {"r²SCAN+rVV10": {"highest_filled": -4.89, "lowest_empty": -3.41}, "HSE06-D3(BJ)": {"highest_filled": -5.04, "lowest_empty": -3.12}}, "dipole_e_Å": -0.26, "positions_Å": "Al2 7.75 6.85 20.14; P3 7.75 9.17 20.54; Ga10 5.62 5.81 19.24; Ga11 9.87 5.81 19.24"}, {"state": "Al in the second atomic layer (a fourfold site next to one cation)", "formula": "AlGa₈₁P₈₂H₂₄", "forms_relaxed_by_dft": 1, "bonded_neighbours_Å": {"Al14": "P30 2.35, P34 2.38, P3 2.38, Ga13 2.71"}, "bader_charges_e": {"Al14": 2.04}, "gap_eV": {"r²SCAN+rVV10": 1.49, "HSE06-D3(BJ)": 1.93}, "band_edges_from_the_vacuum_eV": {"r²SCAN+rVV10": {"highest_filled": -4.91, "lowest_empty": -3.42}, "HSE06-D3(BJ)": {"highest_filled": -5.06, "lowest_empty": -3.13}}, "dipole_e_Å": -0.27, "positions_Å": "P3 7.78 9.12 20.54; Ga13 3.27 9.59 18.97; Al14 5.97 9.53 19.04; P30 5.82 7.65 17.63; P34 5.88 11.56 17.81"}, {"state": "Al in the second atomic layer (a fourfold site next to two cations)", "formula": "AlGa₈₁P₈₂H₂₄", "forms_relaxed_by_dft": 1, "bonded_neighbours_Å": {"Al10": "P26 2.40, P30 2.40, Ga2 2.54, Ga9 2.57"}, "bader_charges_e": {"Al10": 1.72}, "gap_eV": {"r²SCAN+rVV10": 1.48, "HSE06-D3(BJ)": 1.92}, "band_edges_from_the_vacuum_eV": {"r²SCAN+rVV10": {"highest_filled": -4.91, "lowest_empty": -3.43}, "HSE06-D3(BJ)": {"highest_filled": -5.06, "lowest_empty": -3.14}}, "dipole_e_Å": -0.27, "positions_Å": "Ga2 7.76 6.80 20.17; Ga9 3.10 5.79 18.84; Al10 5.65 5.81 19.17; P26 5.88 3.86 17.80; P30 5.83 7.64 17.63"}, {"state": "Al in the second atomic layer (a threefold site next to one cation)", "formula": "AlGa₈₁P₈₂H₂₄", "forms_relaxed_by_dft": 1, "bonded_neighbours_Å": {"Al9": "P29 2.35, P25 2.36, Ga10 2.54"}, "bader_charges_e": {"Al9": 1.68}, "gap_eV": {"r²SCAN+rVV10": 1.48, "HSE06-D3(BJ)": 1.92}, "band_edges_from_the_vacuum_eV": {"r²SCAN+rVV10": {"highest_filled": -4.91, "lowest_empty": -3.42}, "HSE06-D3(BJ)": {"highest_filled": -5.05, "lowest_empty": -3.13}}, "dipole_e_Å": -0.28, "positions_Å": "Al9 3.09 5.79 18.80; Ga10 5.59 5.83 19.25; P25 2.09 3.81 18.01; P29 2.07 7.74 17.96"}, {"state": "Al in the fourth atomic layer", "formula": "AlGa₈₁P₈₂H₂₄", "forms_relaxed_by_dft": 6, "bonded_neighbours_Å": {"Al45": "P61 2.38, P57 2.39, P32 2.42, P29 2.42"}, "bader_charges_e": {"Al45": 2.18}, "gap_eV": {"r²SCAN+rVV10": 1.48, "HSE06-D3(BJ)": 1.92}, "band_edges_from_the_vacuum_eV": {"r²SCAN+rVV10": {"highest_filled": -4.91, "lowest_empty": -3.43}, "HSE06-D3(BJ)": {"highest_filled": -5.05, "lowest_empty": -3.13}}, "dipole_e_Å": -0.27, "positions_Å": "P29 2.09 7.73 17.97; P32 -1.97 7.73 17.97; Al45 0.06 7.70 16.65; P57 0.06 5.76 15.26; P61 0.06 9.62 15.24"}, {"state": "Al in the sixth atomic layer", "formula": "AlGa₈₁P₈₂H₂₄", "forms_relaxed_by_dft": 2, "bonded_neighbours_Å": {"Al73": "P58 2.34, P89 2.36, P93 2.37, P57 2.39"}, "bader_charges_e": {"Al73": 2.21}, "gap_eV": {"r²SCAN+rVV10": 1.48, "HSE06-D3(BJ)": 1.92}, "band_edges_from_the_vacuum_eV": {"r²SCAN+rVV10": {"highest_filled": -4.91, "lowest_empty": -3.43}, "HSE06-D3(BJ)": {"highest_filled": -5.06, "lowest_empty": -3.13}}, "dipole_e_Å": -0.28, "positions_Å": "P57 0.06 5.75 15.26; P58 3.89 5.74 15.06; Al73 1.93 5.76 13.78; P89 1.96 3.85 12.40; P93 1.94 7.69 12.39"}]}, "run_times": ["r²SCAN+rVV10 relaxation in our DFT code, with the learned potential PET-MAD choosing the steps, 12 runs (188 atoms): 358 to 977 s each on 16 vCPUs (AMD EPYC, Intel Xeon).", "r²SCAN+rVV10 single point in our DFT code, with a search for lower electronic states, 12 runs (188 atoms): 215 to 485 s each on 16 vCPUs (AMD EPYC, AMD EPYC 9755, Intel Xeon, Intel Xeon 6975P-C).", "rev-vdW-DF2 single point in our DFT code, with a search for lower electronic states, 6 runs (188 atoms): 151 to 412 s each on 16 vCPUs (AMD EPYC, AMD EPYC 9755, Intel Xeon).", "RPBE single point in our DFT code, with a search for lower electronic states, 6 runs (188 atoms): 158 to 479 s each on 16 vCPUs (AMD EPYC, Intel Xeon).", "HSE06-D3(BJ) single point in our DFT code, with a search for lower electronic states, 6 runs (188 atoms): 40 to 50 s each on one H100.", "ωB97M-V single point in our DFT code, with a search for lower electronic states, 6 runs (188 atoms): 114 to 126 s each on one H100."]}